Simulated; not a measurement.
{"formula": "YIr2In7", "space_group": "I4/mmm", "property": "optical response and colour of a metal", "method": {"name": "r²SCAN", "program": "dft", "known_error": "In our tests on 21 metals, its reflectance near 633 nm missed the measured one by 4 percentage points in the median, but by 19 to 28 in copper, TiN and AuAl₂, and in an earlier test by 38 in VN."}, "notes": ["The spectrum is that of independent particles, without local fields or spin–orbit coupling. The free electrons' damping isn't calculated, but taken as 0.1 eV. The transitions between bands are smeared by 0.1 eV, and their lifetimes, which would smooth peaks and dips, are left out.", "A reflectance is a flat surface's at normal incidence, and the colour is that of its mirror reflection in daylight. They and ε are means over polarisations. The film is free-standing and has that mean ε, and the sunlight is AM1.5G. The sphere is far smaller than the wavelength, and a value for a range is a mean over photon energy. The dip is the lowest clear local minimum from 390 to 750 nm, and its place is only rough.", "The lowest plasmon is taken as the first energy at which ε₁ rises through zero with an ε₂ under 2, or under 5 if that zero is sharp. The strongest peak of energy loss can lie far higher. Over 8 eV ε₁ often grazes zero, so the plasmon can be many eV wide, and another zero could have counted. Its energy hasn't been tested against measurement."], "values": {"unscreened_plasma_energy_of_free_electrons_eV": 5.02, "least_unscreened_plasma_energy_over_polarisations_eV": 4.59, "polarisation_of_plasmon_and_onset": "across c", "lowest_plasmon_eV": 12.86, "interband_onset_eV": null, "reflectance_percent": {"450 nm": 46, "550 nm": 58, "633 nm": 55, "650 nm": 54}, "permittivity_at_633_nm": {"ε1": -1.3, "ε2": 20}, "dip_in_reflectance": {"wavelength_nm": 430, "reflectance_percent": 45}, "interband_ε2": {"0.5 eV": 70, "0.75 eV": 34, "1 eV": 21, "1.25 eV": 19, "1.5 eV": 18, "2 eV": 20, "3 eV": 13, "5 eV": 7.3}, "plasmonic_quality_−ε1/ε2_at_633_nm": 0.07, "colour_CIELAB": {"L*": 80, "a*": -4, "b*": 9, "C*": 10}, "sunlight_absorbed_by_an_opaque_piece_percent": 39, "daylight_through_a_10_nm_film_percent": 25, "width_of_hyperbolic_range_eV": 0.0, "absorption_of_a_small_sphere_in_water_um2_per_um3": {"400 to 700 nm": 18, "700 to 1350 nm": 6.6}, "mean_interband_ε2_from_800_to_2500_nm": 28}, "structure": {"cell": {"a": 4.562, "c": 21.715}, "sites": [["Y", "2a", 0, 0, 0], ["Ir", "4e", 0, 0, 0.1728], ["In", "2b", 0, 0, 0.5], ["In", "4d", 0, 0.5, 0.25], ["In", "8g", 0, 0.5, 0.1078]], "relaxed_in": "r²SCAN", "starting_structure": "a calculated one, made by putting other elements into a structure from the Materials Project or the Crystallography Open Database and relaxing it with the learned potential PET-OMat"}, "ground_state": {"method": "r²SCAN", "program": "dft", "energy_above_hull_meV_per_atom": 12, "magnetic_order": "none"}, "notes_on_the_results": {"notes": ["The free electrons' plasma energy is 5.02 eV (5.2 across c and 4.6 along c). The plasmon is given for light polarised across c, where the crystal conducts best. That polarisation's ε₁ first rises through zero at 2.81 eV, but with an ε₂ of 11 that is too damped to count as a plasmon. The lowest zero that is sharp, or has little loss, is the plasmon at 12.86 eV.", "For light polarised across c, the ε₂ of the transitions between bands is already over 1 at 0.3 eV, the lowest energy that is looked at, so no onset is given. A clear window, in which it stays under 1 just above the plasmon, is looked for only where the plasmon lies under 5 eV.", "At 633 nm, depending on the polarisation, it reflects 52% across c and 59% along c, a contrast of 7 points.", "The absorption of a small sphere of it in water has no strong, clear peak between 0.5 and 5 eV, but rises to 72 μm² per μm³ by 5 eV. The sphere's plasmon needs ε₁ near −3.5 and a small ε₂.", "From 1.48 eV to 1.91 eV, ε₁ is negative for one polarisation and positive for another, and that is the widest of several such stretches. But to count as hyperbolic it has to be larger in size than ε₂ in both, and no such range is 0.05 eV wide. Within that stretch it comes nearest at 1.76 eV, where ε is −3.3 + 15i across c and 5.0 + 23i along c."]}, "run_times": {"this_property": ["r²SCAN single point with independent-particle optics (10 atoms, 256 k-points, 128-point k-mesh for the optics, 150 bands, k·p interpolation between the k-points): 87 s on 4 vCPUs (AMD EPYC)."]}}